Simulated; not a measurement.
{"material": "amorphous SiO₂/largely crystalline HfO₂ with an oxide layer of 75% P and 25% Nb", "family": "dipole layers between amorphous silica and largely crystalline hafnia", "design": {"dopant": "Nb", "codopant": "P", "share": 75}, "added_cations_1e14_per_cm2": {"Nb": 1.81, "P": 5.44}, "method": "Learned potentials made this structure. NEP89 quenched the two films, and PET-MAD relaxed them, and then, with every mass set to 25 u, melted the middle of the stack at 5000 K, held it at 3200 K for 4.5 ps, cooled it to 1400 K in 9 ps and then to 100 K, and relaxed it. r²SCAN at 500 eV (PAW, Γ point, dipole correction) then relaxed it for up to 12 steps, towards 0.12 eV/Å. Atoms tagged 0 stayed where the potentials put them, and those tagged 2 moved as one body. The undoped stacks' and crystalline oxides' values were calculated beforehand in the DFT code, with the same PAW files. A threshold shift is the vacuum step of a blank, which is the same stack with a layer of HfO₂, less this stack's. Each film's order is measured by the strongest Bragg peak of its outermost 12 cations, which is 1 in a perfect crystal. With only that many atoms, even a glass has a sizeable peak by chance. They are mostly atoms that are held during the melt, so either film can be less ordered nearer the layer. A cell counts only if a chain of bonds to oxygen joins the silica to the hafnia. By our own rule, a bond is within 1.25 times the sum of two covalent radii, or 3.1 Å for Ag, Cd, Hg, Tl, Pb, Bi and Po. This test wasn't applied to the blank's cells, or to those of the check against measurements. In trials with P alone, no chain of bonds joined the silica to the hafnia in 3 of 16 cells. The shift of such a cell is that of two separate faces with the oxide between them, and not of a bonded gate stack.", "check_against_measurements": "This method missed its check: for six elements, differences between mean shifts were 0.32 V off, where 0.25 was allowed and predicting no change gives 0.44. That supports a large change's direction, and not its size. The other quantities are unchecked. No measured shift was compared for Nb. No measured shift was compared for P.", "limits": "There is no silicon channel, gate metal or fixed charge, and the layer was put at the interface by hand. The potentials have no explicit long-range electrostatics. PET-MAD's energies favour large dipoles more than r²SCAN's do, so it probably exaggerates differences between layers. The slab's free faces can set its gap. The melt's height is fixed by an assumed volume for each oxide, which the added thickness mostly repeats.", "zero_of_the_shifts": "The blank only adds HfO₂ to HfO₂, which should shift nothing, yet its vacuum step lies 0.26 ± 0.05 V from that of the stack with no layer, for an unknown cause. So the zero of these shifts is unsure by about that much, and those from the blank were mostly more negative than the measured ones.", "threshold_shift_of_all_cells_V": {"mean": -0.595, "standard_error": 0.086, "cells": 114, "mean_from_the_stack_with_no_layer": -0.318}, "r2SCAN": {"vacuum_step_hafnia_less_silica_eV": -0.554, "slab_gap_eV": 3.145, "highest_filled_state_shares": {"O": 0.94, "Si": 0.0, "Hf": 0.06, "P": 0.0, "Nb": 0.0}, "lowest_empty_state_shares": {"O": 0.3, "Si": 0.01, "Hf": 0.02, "P": 0.01, "Nb": 0.66}, "threshold_shift_V": -0.785, "largest_force_left_eV_per_angstrom": 0.102, "dopants": {"Nb": {"effective_coordination_number": 4.78, "oxygen_bond_angstrom": 1.921, "share_of_its_oxygens_on_Si": 0.1, "share_of_its_oxygens_on_Hf": 0.5}, "P": {"effective_coordination_number": 3.83, "oxygen_bond_angstrom": 1.534, "share_of_its_oxygens_on_Si": 0.29, "share_of_its_oxygens_on_Hf": 0.38}}, "strongest_Bragg_peak_of_the_outermost": {"Hf": 1.0, "Si": 0.49}, "fewest_bonds_to_cut_to_part_the_films": 5, "Si_O_Si_bridges": 44, "oxygens_on_one_Si": 8, "O_O_bonds": 0}, "structure_from_the_learned_potentials": {"cell_angstrom": [10.5, 10.5, 31.0], "elements": "O Si O O O O Si O O O Si O O O Si O O Si O Si O Si O O O Si O Si Si O Si Si O O O O Si O O O O O Si O O O O O Si Si Si Si O O O O O O O O Si O O Si Si Si O O Si O Si O Hf O O O Hf Hf Hf O O O Hf Hf O O O Hf Hf O O Hf O O O O Hf O O Hf Hf Hf O O O O O O Hf O Hf O O O O O Hf O Hf Hf O Hf O Hf O O O O O O Hf O Hf O O O O O Hf Hf O O O O O O O O O O O P O P O O O O P O O P Nb O P P O Nb O O O O", "tags": "1010111101100101101110101000101111011100001000010010101001000001011011002222222111221221121211111221122211222111212121212121212122112212121112111111111111111111111111111111", "positions_angstrom": [[8.181, 3.037, 13.205], [9.276, 6.598, 9.179], [1.408, 10.313, 10.866], [2.996, 5.014, 5.462], [9.773, 4.19, 11.274], [8.895, 8.159, 12.915], [1.678, 3.507, 13.232], [10.096, 10.451, 12.894], [1.563, 6.036, 7.193], [8.784, 6.536, 10.715], [10.388, 0.294, 11.336], [9.256, 2.443, 7.746], [2.486, 1.594, 9.186], [7.991, 9.834, 14.726], [8.118, 1.306, 7.635], [6.332, 10.232, 11.284], [4.12, 6.211, 12.342], [5.619, 5.34, 8.733], [3.931, 0.908, 11.373], [2.842, 0.376, 10.234], [8.731, 5.603, 13.19], [3.418, 9.474, 7.716], [5.638, 1.688, 13.366], [8.483, 7.932, 8.66], [6.558, 3.273, 15.193], [4.455, 5.193, 6.165], [5.246, 6.572, 5.802], [1.819, 4.564, 6.529], [6.585, 3.036, 13.546], [4.248, 5.209, 7.823], [5.49, 1.058, 11.849], [0.473, 3.302, 10.632], [2.005, 2.131, 14.034], [0.166, 3.859, 13.687], [0.328, 7.123, 9.125], [6.665, 6.785, 12.187], [9.289, 9.406, 13.869], [1.79, 3.482, 11.6], [0.644, 3.569, 9.034], [4.739, 2.2, 7.879], [10.146, 8.079, 6.751], [4.772, 8.794, 7.14], [8.298, 6.829, 12.226], [6.522, 4.073, 8.214], [7.016, 1.912, 6.601], [3.622, 9.763, 9.319], [6.17, 6.789, 8.261], [6.693, 2.035, 11.213], [5.922, 2.996, 7.123], [5.887, 7.631, 6.887], [7.469, 0.699, 10.533], [8.675, 8.676, 7.235], [4.18, 0.478, 19.876], [8.685, 10.321, 7.284], [10.431, 1.842, 10.97], [0.257, 4.085, 6.426], [2.465, 3.141, 7.05], [8.921, 10.438, 10.645], [2.119, 8.528, 7.569], [7.323, 1.287, 9.05], [10.026, 3.853, 7.88], [3.101, 0.407, 6.983], [5.366, 3.873, 5.863], [5.587, 5.617, 11.913], [0.922, 7.451, 7.632], [9.314, 4.153, 12.844], [5.874, 4.313, 12.833], [9.201, 5.213, 8.28], [1.498, 1.722, 15.527], [5.468, 5.272, 10.336], [3.167, 1.871, 7.731], [7.318, 8.254, 6.397], [9.737, 2.417, 24.008], [8.382, 9.421, 25.469], [3.131, 5.916, 25.479], [8.382, 5.916, 25.47], [9.75, 5.916, 24.002], [7.08, 4.164, 25.108], [9.749, 9.418, 24.0], [9.623, 5.879, 21.911], [4.191, 4.433, 19.814], [6.984, 1.195, 16.498], [1.835, 7.666, 25.109], [7.087, 7.667, 25.1], [4.759, 7.749, 20.085], [8.323, 0.681, 23.519], [5.932, 2.419, 25.537], [0.274, 2.333, 20.31], [8.564, 7.54, 21.27], [3.073, 4.159, 23.528], [9.373, 3.767, 19.651], [1.827, 0.669, 25.116], [9.209, 2.416, 21.831], [4.256, 9.504, 21.892], [6.708, 3.894, 20.172], [6.012, 9.714, 18.237], [2.816, 3.861, 17.972], [0.679, 2.417, 25.538], [5.602, 4.164, 23.724], [5.16, 2.442, 19.812], [2.736, 4.286, 21.362], [4.497, 5.917, 24.006], [0.354, 4.164, 23.726], [5.942, 5.922, 25.528], [1.731, 9.301, 21.301], [9.564, 0.612, 19.905], [3.086, 7.669, 23.524], [5.601, 0.671, 23.724], [4.485, 2.418, 24.015], [1.57, 2.457, 21.842], [2.819, 0.641, 21.408], [6.956, 5.984, 21.89], [5.943, 9.415, 25.53], [4.036, 2.395, 18.221], [5.612, 7.668, 23.712], [2.201, 5.844, 18.311], [7.08, 0.67, 25.107], [6.566, 1.004, 20.428], [4.497, 9.418, 24.008], [0.487, 9.514, 19.594], [3.123, 2.42, 25.497], [2.992, 7.672, 21.36], [8.324, 4.158, 23.52], [8.329, 4.442, 21.438], [0.69, 5.92, 25.533], [1.558, 0.853, 19.791], [3.131, 9.42, 25.48], [4.187, 2.435, 21.649], [0.353, 0.671, 23.725], [3.072, 0.68, 23.529], [5.691, 5.872, 20.348], [3.715, 7.399, 17.076], [1.829, 4.164, 25.115], [8.374, 2.419, 25.488], [2.187, 8.237, 18.994], [0.364, 7.668, 23.716], [5.684, 6.54, 15.757], [8.337, 7.669, 23.515], [8.263, 0.447, 21.391], [7.98, 4.476, 18.442], [1.865, 6.058, 21.304], [0.689, 9.414, 25.531], [4.295, 5.887, 21.892], [7.116, 9.088, 20.972], [1.749, 2.86, 16.59], [7.32, 8.011, 16.864], [6.399, 3.284, 17.722], [7.974, 6.048, 19.748], [9.761, 8.046, 19.791], [3.517, 6.781, 14.669], [1.975, 0.116, 15.887], [0.463, 10.173, 16.1], [6.016, 6.13, 18.173], [2.157, 7.258, 17.787], [1.701, 6.778, 12.879], [9.456, 9.392, 21.953], [10.44, 9.149, 15.063], [1.671, 3.649, 19.619], [2.918, 6.128, 13.325], [0.108, 9.88, 17.521], [10.425, 1.105, 15.63], [6.784, 6.604, 16.946], [6.676, 9.792, 16.238], [8.592, 3.137, 16.806], [4.141, 6.347, 16.029], [7.17, 2.7, 16.513], [5.218, 9.582, 15.415], [5.511, 9.614, 20.001], [2.785, 4.613, 13.724], [1.22, 7.57, 16.706], [7.927, 5.651, 16.705], [3.848, 4.937, 16.398]]}, "structure_after_r2SCAN": {"cell_angstrom": [10.5, 10.5, 31.0], "elements": "O Si O O O O Si O O O Si O O O Si O O Si O Si O Si O O O Si O Si Si O Si Si O O O O Si O O O O O Si O O O O O Si Si Si Si O O O O O O O O Si O O Si Si Si O O Si O Si O Hf O O O Hf Hf Hf O O O Hf Hf O O O Hf Hf O O Hf O O O O Hf O O Hf Hf Hf O O O O O O Hf O Hf O O O O O Hf O Hf Hf O Hf O Hf O O O O O O Hf O Hf O O O O O Hf Hf O O O O O O O O O O O P O P O O O O P O O P Nb O P P O Nb O O O O", "tags": "1010111101100101101110101000101111011100001000010010101001000001011011002222222111221221121211111221122211222111212121212121212122112212121112111111111111111111111111111111", "positions_angstrom": [[8.146, 2.99, 13.107], [9.276, 6.598, 9.179], [1.399, 10.256, 10.768], [2.996, 5.014, 5.462], [9.707, 4.154, 11.216], [8.943, 8.11, 12.852], [1.658, 3.584, 13.174], [10.211, 10.383, 12.83], [1.563, 6.036, 7.193], [8.748, 6.507, 10.689], [10.431, 0.298, 11.299], [9.256, 2.443, 7.746], [2.486, 1.594, 9.186], [8.008, 9.915, 14.461], [8.118, 1.306, 7.635], [6.326, 10.24, 11.281], [4.059, 6.203, 12.208], [5.619, 5.34, 8.733], [3.899, 0.9, 11.362], [2.831, 0.365, 10.218], [8.657, 5.56, 13.141], [3.418, 9.474, 7.716], [5.598, 1.695, 13.334], [8.483, 7.932, 8.66], [6.552, 3.359, 15.071], [4.455, 5.193, 6.165], [5.246, 6.572, 5.802], [1.819, 4.564, 6.529], [6.547, 3.046, 13.449], [4.248, 5.209, 7.823], [5.452, 1.048, 11.835], [0.478, 3.338, 10.626], [2.028, 2.162, 13.857], [0.131, 3.868, 13.626], [0.328, 7.123, 9.125], [6.629, 6.81, 12.158], [9.346, 9.38, 13.775], [1.792, 3.651, 11.546], [0.644, 3.569, 9.034], [4.739, 2.2, 7.879], [10.146, 8.079, 6.751], [4.772, 8.794, 7.14], [8.265, 6.811, 12.199], [6.522, 4.073, 8.214], [7.016, 1.912, 6.601], [3.622, 9.763, 9.319], [6.17, 6.789, 8.261], [6.621, 2.056, 11.175], [5.922, 2.996, 7.123], [5.887, 7.631, 6.887], [7.444, 0.728, 10.542], [8.675, 8.676, 7.235], [4.484, 0.611, 19.496], [8.685, 10.321, 7.284], [10.576, 1.854, 11.034], [0.257, 4.085, 6.426], [2.465, 3.141, 7.05], [8.925, 10.543, 10.648], [2.119, 8.528, 7.569], [7.323, 1.287, 9.05], [10.026, 3.853, 7.88], [3.101, 0.407, 6.983], [5.366, 3.873, 5.863], [5.554, 5.641, 11.875], [0.922, 7.451, 7.632], [9.268, 4.124, 12.792], [5.821, 4.322, 12.763], [9.201, 5.213, 8.28], [1.555, 1.685, 15.349], [5.47, 5.26, 10.313], [3.167, 1.871, 7.731], [7.318, 8.254, 6.397], [10.085, 2.535, 23.608], [8.73, 9.539, 25.068], [3.479, 6.035, 25.078], [8.73, 6.034, 25.07], [10.098, 6.034, 23.601], [7.428, 4.282, 24.707], [10.097, 9.536, 23.599], [9.929, 5.984, 21.507], [4.459, 4.548, 19.387], [7.072, 1.235, 16.22], [2.183, 7.784, 24.708], [7.435, 7.785, 24.699], [5.088, 7.846, 19.731], [8.671, 0.799, 23.118], [6.28, 2.537, 25.136], [0.571, 2.44, 19.95], [8.851, 7.616, 20.858], [3.421, 4.277, 23.127], [9.662, 3.869, 19.258], [2.175, 0.787, 24.715], [9.526, 2.541, 21.452], [4.623, 9.632, 21.486], [6.998, 4.017, 19.852], [6.24, 9.728, 17.925], [3.006, 3.932, 17.604], [1.027, 2.535, 25.137], [5.95, 4.283, 23.323], [5.442, 2.561, 19.368], [3.06, 4.383, 20.995], [4.845, 6.035, 23.605], [0.702, 4.282, 23.325], [6.29, 6.04, 25.128], [2.086, 9.424, 21.048], [9.806, 0.765, 19.537], [3.434, 7.787, 23.124], [5.949, 0.789, 23.323], [4.833, 2.536, 23.614], [1.879, 2.556, 21.481], [3.13, 0.782, 21.03], [7.275, 6.114, 21.498], [6.291, 9.534, 25.129], [4.243, 2.483, 17.818], [5.96, 7.787, 23.311], [2.227, 5.92, 17.816], [7.428, 0.788, 24.707], [6.85, 1.124, 20.053], [4.845, 9.537, 23.607], [0.656, 9.602, 19.518], [3.471, 2.538, 25.096], [3.294, 7.757, 20.957], [8.672, 4.276, 23.119], [8.634, 4.546, 21.063], [1.038, 6.039, 25.132], [1.822, 0.924, 19.468], [3.479, 9.538, 25.079], [4.502, 2.576, 21.252], [0.701, 0.789, 23.324], [3.42, 0.799, 23.129], [5.984, 5.958, 19.964], [3.995, 7.411, 16.902], [2.177, 4.282, 24.714], [8.722, 2.537, 25.087], [2.451, 8.239, 18.81], [0.712, 7.786, 23.315], [5.866, 6.598, 15.403], [8.685, 7.787, 23.114], [8.535, 0.584, 21.013], [8.261, 4.567, 18.083], [2.182, 6.155, 20.945], [1.037, 9.532, 25.131], [4.612, 5.973, 21.498], [7.448, 9.235, 20.641], [1.835, 2.861, 16.375], [7.538, 8.053, 16.467], [6.658, 3.282, 17.562], [8.241, 6.158, 19.343], [10.067, 8.017, 19.386], [3.597, 6.883, 14.508], [2.081, 0.094, 15.657], [0.593, 10.108, 15.982], [6.286, 6.156, 17.79], [2.385, 7.391, 17.514], [1.697, 6.913, 12.791], [9.87, 9.53, 21.462], [10.424, 9.101, 15.005], [1.946, 3.772, 19.293], [2.889, 6.219, 13.233], [0.278, 9.926, 17.424], [10.514, 1.048, 15.503], [7.02, 6.644, 16.546], [6.729, 9.826, 15.973], [8.74, 3.163, 16.432], [4.349, 6.409, 15.787], [7.308, 2.718, 16.273], [5.258, 9.549, 15.181], [5.797, 9.728, 19.725], [2.699, 4.732, 13.705], [1.587, 7.941, 16.412], [8.145, 5.683, 16.279], [4.104, 4.976, 16.105]]}, "notes_on_the_results": {"note": "This is one small cell. Its step scatters from cell to cell by 0.6 to 1.2 V, depending on the layer, so only the mean of many is a prediction. A state's shares are as the DFT code divides it among the atoms, and another division would give other shares. In 30 of the 114 cells in the mean, cutting 3 bonds or fewer would part the two films. The other 84 have a mean shift of −0.62 ± 0.10 V."}, "run_times": ["melt and quench of 2 cells with the learned potential PET-MAD, 64 runs (172 atoms): 2,128 to 6,033 s each on 4 vCPUs (AMD EPYC, Intel Xeon).", "r²SCAN relaxation, 127 runs (172 atoms): 105 to 955 s each on 16 vCPUs (AMD EPYC, Intel Xeon).", "HSE06 single point, 3 runs (172 atoms): 422 to 523 s each on 16 vCPUs (AMD EPYC, Intel Xeon)."]}